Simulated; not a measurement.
{"material": "A free film of polar orthorhombic (Pca2₁) ZrO2 with (101) faces, 8 layers of cations thick, at its crystal's own lattice, with 1 × (O replaced by NH) on each face of the cell", "series": ["A free film of polar orthorhombic (Pca2₁) ZrO2 with (101) faces, 8 layers of cations thick, at its crystal's own lattice, with both faces ended alike. What changes is the ending.", "A free film of a compound in the phase polar orthorhombic (Pca2₁) with (101) faces, 8 layers of cations thick, at its crystal's own lattice, with 1 × (O replaced by NH) on each face of the cell. What changes is the compound.", "A free film of ZrO2 with faces that come from the fluorite cube's {110}, 8 layers of cations thick, at its crystal's own lattice, with 1 × (O replaced by NH) on each face of the cell. What changes is the phase and its face.", "A free film of polar orthorhombic (Pca2₁) ZrO2 with (101) faces, 8 layers of cations thick, at its crystal's own lattice, with n × (O replaced by NH) on each face of the cell. What changes is the number n."], "method": "Plane-wave PAW DFT in VASP 6.6.1, with static nuclei and a 600 eV cutoff, on a neutral periodic film of Zr16O30N2H2 with 14 Å of vacuum and a dipole correction. It was cut from the crystal's r²SCAN+rVV10 structure (indexed on a cell of 5.273, 5.062 and 5.085 Å at 90.0°, 90.0° and 90.0°), with a face of 5.062 × 7.325 Å at 90.0°. Energies are on a 2×1 k-mesh that is shifted off Γ. Levels are on a 2×2 one with Γ, which can miss a band's edge, and so are HSE06's energies, as differences from r²SCAN+rVV10's. One-shot HSE06 is HSE06's energy and levels on r²SCAN+rVV10's orbitals, without self-consistency. There is no vibrational energy, substrate or electrode. The learned potential PET-MAD, with an electrostatic term of ours, relaxed 1267 arrangements of a face on 2 cuts of the crystal, with the inside held, and then 55 whole films. It also relaxed 2 starts made from the forms that like films take at another thickness or strain, in a smaller cell or in a like compound. This film comes from such a start. With steps from PET-MAD, r²SCAN+rVV10 relaxed 4 structures, and this is the lowest that keeps the phase. The others ended +0.17, +0.22 and -0.67 eV from it. No larger cell was searched, and no other phase unless this film or a like one fell into it. Every atom was free, with no symmetry. The other functionals' values are single points on that structure and on its crystal's. By our own marks, a film keeps its phase if at most a twentieth of its middle layers' bonds break, as few are new, and as vectors they lie within 0.35 Å of the crystal's on average. A bond that moves by over 1.2 Å counts as broken.", "known_errors": ["We have no measured energy for this sort of ending.", "The crystals' ionisation energies in HSE06, one-shot or self-consistent, against 9 from photoemission on oxides and GaN: 7% off on average (our mark is 10%), and 3 are too large in size; the changes between them are 71% off (mark 50%), and 24 of 27 go the right way. This missed our marks.", "A search with twice the effort, from another seed, found a lower form, by over 0.02 J/m², in 3 of 34 films with an ending or moved ions that keep their phase. The largest gain was 0.09 J/m², or 8% of their mean surface energy.", "The records give the forms so found, but a film with no such start may have missed as much.", "With hydrogen on the faces, the levels depend on which of several nearly tied arrangements is lowest. In 33 of our first 94 watered films with several forms, those within 0.1 eV of each other differed by over 0.5 eV in the vacuum's step, and by up to 1.9 eV, or 30% of an ionisation energy.", "In PBEsol, Quantum ESPRESSO's energies for each area differ from VASP's by 1.1% on average, in 82 of our bare films.", "On average over the 319 of our bare ZrO2 films that had both, one-shot HSE06 differs from self-consistent HSE06 by 0.2% in the energy for each area, +0.05 eV (+0.6%) in the ionisation energy and +0.12 eV (+2.4%) in the gap."], "doubts": ["Some of these results are doubtful; see the notes after them."], "thickness_at_the_crystal's_density_nm": 1.46, "r²SCAN+rVV10_phase": "Of the 81 bonds that its middle has as cut, it has broken 0, and it has made 1 new. As vectors they lie 0.20 Å from the crystal's. The coordination there is 6.5. So it keeps its phase. It is only metastable, as another film that was found lies 0.67 eV a cell (42 meV per cation) lower in r²SCAN+rVV10, at the same lattice. Of the 81 bonds that that one's middle has as cut, it has broken 19, and it has made 8 new. As vectors they lie 0.71 Å from the crystal's. The coordination there is 6.8. So it has left its phase, as it was cut. Of the compound's crystals that we calculated, each turned and strained to fit, the nearest to its middle is polar orthorhombic (Pca2₁), with the atoms a root-mean-square 0.07 Å off, and the next is non-polar orthorhombic (Pbcn), at 0.37 Å. So it may be the same phase turned or shifted.", "energies": {"about": "The film's energy over that of its crystal and the gases, for the area of its two faces, so it's their mean. The cell takes up 2 NH3 and gives off 2 H2O, as free molecules at 0 K.", "excess_energy_J_per_m2": {"r²SCAN+rVV10": 2.554, "r²SCAN": 2.326, "PBEsol": 2.142, "LDA": 2.361, "one-shot HSE06": 2.15, "HSE06": 2.149, "spread_as_percent_of_the_main_value": 16}, "the_compound's_usual_phase": "monoclinic (P2₁/c)", "the_film's_energy_over_that_phase's_crystal_and_the_gases_meV_per_cation": {"r²SCAN+rVV10": 773.7, "r²SCAN": 722.9, "PBEsol": 671.9, "LDA": 723.2, "one-shot HSE06": 684.4, "HSE06": 684.3}, "its_own_crystal's_part_of_that_meV_per_cation": {"r²SCAN+rVV10": 34.8, "r²SCAN": 50.0, "PBEsol": 52.3, "LDA": 40.1, "one-shot HSE06": 62.4, "HSE06": 62.7}, "coverage": "2.70 × (O replaced by NH) per nm²", "energy_of_the_change_from_the_bare_film_eV": {"for": "each (O replaced by NH)", "r²SCAN+rVV10": 0.951, "r²SCAN": 0.983, "PBEsol": 0.829, "LDA": 0.784, "one-shot HSE06": 0.856, "HSE06": 0.858, "methods_agree_on_the_sign": "yes"}}, "r²SCAN+rVV10_stress": {"about": "The film's stress beyond its crystal's, as the mean of its two faces. It's positive where a face would shrink, and x is along the cell's first axis.", "excess_stress_N_per_m": {"xx": -3.34, "yy": 1.79, "xy": -0.23}}, "r²SCAN+rVV10_polarisation": {"the_crystal's_bound_charge_by_formal_charges": "0.91 e on each face of the cell (39 μC/cm²), positive on the bottom", "cations'_mean_shift_against_the_anions_along_x_y_and_the_normal_A": {"in_the_crystal": [0.0, -0.201, -0.208], "in_the_film's_middle": [-0.01, -0.158, -0.063]}, "about_that_shift": "The film's is the crystal's, plus the mean change in each middle cation's offset from the centre of the 8 anions that are its nearest in the unstrained crystal.", "that_shift_in_the_middle_along_the_crystal's_as_percent_of_it": 54}, "levels_eV": {"the_top's_vacuum_over_the_bottom's": {"r²SCAN+rVV10": 1.6, "r²SCAN": 1.61, "PBEsol": 1.49, "LDA": 1.52, "HSE06": 1.7}, "about_the_edges": "Against the vacuum beside each face. The film's own edges are its last filled and first empty levels, wherever in the film they lie. The crystal's edges are those of the bulk, placed by the mean potential at the middle layers' cations, so they leave out surface states and confinement.", "the_film's_own_edges": {"r²SCAN+rVV10": {"top": {"ionisation_energy": 6.19, "electron_affinity": 3.41}, "bottom": {"ionisation_energy": 4.59, "electron_affinity": 1.82}, "gap": 2.77}, "one-shot HSE06": {"top": {"ionisation_energy": 6.92, "electron_affinity": 3.02}, "bottom": {"ionisation_energy": 5.32, "electron_affinity": 1.42}, "gap": 3.9}, "HSE06": {"top": {"ionisation_energy": 6.83, "electron_affinity": 3.14}, "bottom": {"ionisation_energy": 5.13, "electron_affinity": 1.44}, "gap": 3.7}}, "the_crystal's_edges": {"r²SCAN+rVV10": {"top": {"ionisation_energy": 6.99, "electron_affinity": 2.6}, "bottom": {"ionisation_energy": 5.39, "electron_affinity": 1.01}, "gap": 4.38}, "one-shot HSE06": {"top": {"ionisation_energy": 7.73, "electron_affinity": 2.13}, "bottom": {"ionisation_energy": 6.14, "electron_affinity": 0.53}, "gap": 5.6}, "HSE06": {"top": {"ionisation_energy": 7.71, "electron_affinity": 2.21}, "bottom": {"ionisation_energy": 6.01, "electron_affinity": 0.51}, "gap": 5.5}}, "change_in_the_crystal's_ionisation_energy_from_the_bare_film_as_the_faces'_mean": {"r²SCAN+rVV10": -0.6, "one-shot HSE06": -0.59, "HSE06": -0.63, "methods_agree_on_the_sign": "yes"}}, "r²SCAN+rVV10_structure": {"about": "Coordinations are Hoppe's effective ones, with their weighted bond lengths. An anion's charge is Bader's, with its hydrogens'. A face's anions are those down to 1.2 Å under its outer layer of cations.", "space_group_within_0.05_A": "P1", "its_cut_leaves_two_like_faces": false, "the_crystal": {"coordination": 6.8, "bond_A": 2.148, "bader_charge_e": 2.68, "anions": ["4 O on 3 cations at 2.12 Å, -1.33 e", "4 O on 4 cations at 2.19 Å, -1.35 e"]}, "layers_of_cations_from_the_top": {"coordination": [5.0, 6.3, 6.4, 6.5, 6.5, 6.6, 6.6, 5.2], "bond_A": [2.085, 2.145, 2.145, 2.137, 2.136, 2.141, 2.148, 2.081], "bader_charge_e": [2.58, 2.63, 2.66, 2.68, 2.68, 2.68, 2.64, 2.56]}, "spacings_between_them_A": [1.585, 1.916, 1.854, 1.861, 1.765, 2.035, 1.385], "their_changes_from_the_crystal's_percent": [-13.4, 4.7, 1.3, 1.7, -3.6, 11.2, -24.3], "each_face's_anions_and_any_foreign_ones_inside": {"top": ["1 O on 2 cations at 1.98 Å, -1.25 e", "3 O on 3 cations at 2.14 Å, -1.32 e", "1 OH on 2 cations at 2.25 Å, -0.72 e"], "bottom": ["1 NH on 3 cations at 2.28 Å, -1.20 e", "1 O on 2 cations at 2.01 Å, -1.26 e", "2 O on 3 cations at 2.13 Å, -1.33 e"], "inside": ["1 N on 4 cations at 2.12 Å, -1.66 e"]}, "cell_A": [[5.062, 0.0, 0.0], [0.0, 7.325, 0.0], [0.0, 0.0, 28.8]], "fractional_positions": {"H": "0.0937 0.9731 0.7571; 0.5614 0.3109 0.2429", "O": "0.9024 0.9741 0.7551; 0.5571 0.4794 0.7292; 0.0527 0.5946 0.7216; 0.4625 0.9952 0.7199; 0.0546 0.2266 0.6871; 0.4678 0.7288 0.6597; 0.9339 0.8506 0.6580; 0.9637 0.4938 0.6196; 0.5358 0.9858 0.5958; 0.0593 0.0981 0.5914; 0.4961 0.5223 0.5872; 0.0639 0.7517 0.5534; 0.4842 0.2486 0.5329; 0.9609 0.3593 0.5263; 0.5405 0.7805 0.5246; 0.9694 0.0090 0.4856; 0.5393 0.5085 0.4685; 0.4827 0.0366 0.4628; 0.0641 0.6221 0.4618; 0.0662 0.2771 0.4261; 0.4736 0.7697 0.4046; 0.5499 0.2872 0.3987; 0.9477 0.8777 0.3956; 0.9892 0.5361 0.3527; 0.5313 0.0280 0.3404; 0.4847 0.5353 0.3398; 0.0609 0.1441 0.3365; 0.9894 0.8112 0.2889; 0.4737 0.7820 0.2755; 0.9003 0.4116 0.2706", "Zr": "0.7086 0.2240 0.7185; 0.7371 0.7458 0.7167; 0.2608 0.4811 0.6698; 0.2827 0.0093 0.6553; 0.7502 0.7392 0.5987; 0.7382 0.2719 0.5934; 0.2727 0.0001 0.5355; 0.2773 0.5287 0.5279; 0.7468 0.2567 0.4715; 0.7440 0.7879 0.4627; 0.2842 0.5089 0.4085; 0.2634 0.0473 0.4031; 0.7256 0.7698 0.3412; 0.7267 0.3000 0.3291; 0.2070 0.5559 0.2881; 0.2747 0.0199 0.2861", "N": "0.5267 0.2567 0.6552; 0.4281 0.2778 0.2681"}}, "notes_on_the_results": {"doubts": ["By formal charges, the crystal's polarisation and any moved ions leave over 11 μC/cm² on each face. So its energy and stress include those of the field and the changed polarisation throughout it, and aren't its faces' own.", "Any faces with which it leaves its phase are passed over, so its faces needn't be those that it has at other thicknesses.", "The bare film that its change counts from is only metastable, 0.24 J/m² over one that has left the phase, in r²SCAN+rVV10.", "No barrier towards the lower film was calculated, so this one may only rest on a shoulder on the way there."]}, "run_times": ["a crystal's r²SCAN+rVV10 relaxation in VASP, with steps from PET-MAD, 10 runs (12 to 24 atoms): 274 to 1,537 s each on 16 vCPUs (AMD EPYC, Intel Xeon).", "a search of the faces with the learned potential PET-MAD, 6 runs (48 to 50 atoms): 199 to 697 s each on 16 vCPUs (AMD EPYC, Intel Xeon).", "a film's r²SCAN+rVV10 relaxation in VASP, with steps from PET-MAD, 13 runs (48 to 50 atoms): 327 to 2,246 s each on 16 vCPUs (AMD EPYC, Intel Xeon).", "relaxations with the learned potential PET-MAD, 7 runs (48 to 50 atoms): 27 to 98 s each on 8 vCPUs (AMD EPYC, Intel Xeon).", "a film's single points in VASP, in r²SCAN+rVV10, r²SCAN, PBEsol and the LDA, with Bader's charges by critic2, 2 runs (48 to 50 atoms): 649 to 730 s each on 16 vCPUs (AMD EPYC, Intel Xeon).", "a film's one-shot HSE06 single point in VASP, after one in r²SCAN+rVV10, 2 runs (48 to 50 atoms): 716 to 880 s each on 16 vCPUs (AMD EPYC, Intel Xeon).", "a film's HSE06 single point in VASP, after one in r²SCAN+rVV10, 2 runs (48 to 50 atoms): 4,215 to 4,817 s each on 32 vCPUs (Intel Xeon).", "a crystal's single points in VASP, in r²SCAN+rVV10, r²SCAN, PBEsol and the LDA, with Bader's charges by critic2 (12 atoms): 180 s on 8 vCPUs (AMD EPYC).", "a crystal's one-shot HSE06 single point in VASP, after one in r²SCAN+rVV10, 3 runs (12 atoms): 143 to 197 s each on 8 vCPUs (AMD EPYC, Intel Xeon).", "a crystal's HSE06 single point in VASP, after one in r²SCAN+rVV10, 3 runs (12 atoms): 1,148 to 1,358 s each on 32 vCPUs (AMD EPYC).", "a crystal's single points in VASP, in r²SCAN+rVV10, r²SCAN, PBEsol and the LDA, with Bader's charges by critic2, 2 runs (12 atoms): 179 to 240 s each on 16 vCPUs (AMD EPYC).", "a crystal's r²SCAN+rVV10 relaxation in VASP, with steps from PET-MAD, 2 runs (12 atoms): 330 to 446 s each on 8 vCPUs (Intel Xeon).", "a molecule's r²SCAN+rVV10 relaxation in VASP, and its single points in the other functionals, 2 runs (3 to 4 atoms): 344 to 457 s each on 16 vCPUs (AMD EPYC, Intel Xeon)."]}